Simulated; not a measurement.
{"formula": "KNH2SeO3", "space_group": "P2_1/c", "property": "one free layer's structure and bands, and the energy to peel it off the crystal", "method": {"name": "r²SCAN+rVV10, with HSE06 for the gap that is marked so", "program": "dft", "known_error": "In our tests its exfoliation energies lay within the wide scatter of measurements for three crystals and 35% under the one measurement for a fourth, the gaps of 11 monolayers were on average a fifth narrower than tunnelling spectra give on a substrate (which itself narrows them), and the ionisation energies of three dichalcogenides were within 0.15 eV of the usual values on a substrate, so that with the narrow gaps their affinities came out 0.4 to 0.6 eV too large, while wide-gap BN's ionisation energy was 1.5 eV too small. Those tests were all without HSE06."}, "notes": ["The layers touch through hydrogen atoms and may be held by hydrogen bonds, which hold none of the crystals in our tests.", "The layer's values leave out spin–orbit coupling.", "The shortest contact between the crystal's layers is H–O.", "The layer was relaxed with about 14 Å of vacuum between its images, keeping its symmetry, and wasn't tested for distortions or unstable vibrations. Its cell is converged to about 0.3% by its stress, with any steps made between relaxations in fixed cells.", "The space group and the ground state are the bulk crystal's, as are the sizes of the errors in the later notes, though their warnings about the method hold for the layer too.", "The remaining notes are on the crystal's structure and ground state.", "The gap in r²SCAN+rVV10 is typically 20 to 30% too narrow, by our tests."], "caution": "Some of these results are doubtful; see the notes after them.", "values": {"exfoliation_energy_meV_per_Å2": 26.3, "exfoliation_energy_meV_per_atom": 44, "layer_band_gap_eV": 4.87, "layer_gap_is_direct": null, "layer_least_direct_gap_eV": 4.95, "layer_least_direct_gap_at": "Γ", "layer_band_gap_hse06_eV": 6.01, "layer_ionisation_energy_eV": 6.46, "layer_electron_affinity_eV": 1.6, "layer_magnetic_order": "none", "layer_thickness_between_outermost_nuclei_Å": 8.32, "layer_strain_when_freed_percent": {"least": -1.5, "greatest": 1.6}, "layer_spacing_in_the_crystal_Å": 7.76, "shortest_contact_between_layers_Å": 1.86}, "structure": {"free_layer": {"layer_group_in_its_standard_setting": "p2_1/b11", "cell": {"a": 7.343, "b": 7.342, "gamma": 90.0}, "columns": ["element", "x", "y", "height_Å"], "atoms": [["K", 0.1283, 0.6379, -1.113], ["K", 0.3717, 0.1379, -1.113], ["K", 0.6283, 0.8621, 1.113], ["K", 0.8717, 0.3621, 1.113], ["N", 0.745, 0.6749, -3.435], ["N", 0.755, 0.1749, -3.435], ["N", 0.245, 0.8251, 3.435], ["N", 0.255, 0.3251, 3.435], ["H", 0.6609, 0.7242, -4.159], ["H", 0.8391, 0.2242, -4.159], ["H", 0.6675, 0.278, -3.154], ["H", 0.8325, 0.778, -3.154], ["H", 0.1675, 0.222, 3.154], ["H", 0.3325, 0.722, 3.154], ["H", 0.1609, 0.7758, 4.159], ["H", 0.3391, 0.2758, 4.159], ["Se", 0.6036, 0.6258, -1.989], ["Se", 0.8964, 0.1258, -1.989], ["Se", 0.1036, 0.8742, 1.989], ["Se", 0.3964, 0.3742, 1.989], ["O", 0.0046, 0.9394, -2.396], ["O", 0.4954, 0.4394, -2.396], ["O", 0.0406, 0.2897, -1.686], ["O", 0.4594, 0.7897, -1.686], ["O", 0.7492, 0.6012, -0.774], ["O", 0.7508, 0.1012, -0.774], ["O", 0.2492, 0.8988, 0.774], ["O", 0.2508, 0.3988, 0.774], ["O", 0.5406, 0.2103, 1.686], ["O", 0.9594, 0.7103, 1.686], ["O", 0.5046, 0.5606, 2.396], ["O", 0.9954, 0.0606, 2.396]], "relaxed_in": "r²SCAN+rVV10"}, "bulk_crystal": {"cell": {"a": 7.827, "b": 7.229, "c": 7.454, "beta": 97.47}, "sites": [["K", "4e", 0.1522, 0.1283, 0.3897], ["N", "4e", 0.4342, 0.733, 0.9054], ["H", "4e", 0.4094, 0.6543, 0.7899], ["H", "4e", 0.4616, 0.1827, 0.1056], ["Se", "4e", 0.2532, 0.6133, 0.4076], ["O", "4e", 0.0857, 0.7479, 0.3998], ["O", "4e", 0.2346, 0.0361, 0.7419], ["O", "4e", 0.2958, -0.0018, 0.1007]], "relaxed_in": "r²SCAN+rVV10", "starting_structure": "a measured one from the Crystallography Open Database"}}, "ground_state": {"method": "r²SCAN+rVV10", "program": "dft", "energy_above_hull_meV_per_atom": 237, "magnetic_order": "none"}, "notes_on_the_results": {"notes": ["The layer's gap comes out indirect, with its valence top at X and its conduction bottom at Γ, but by under 0.1 eV, too little for the method to settle.", "In HSE06, by the DFT code, at the same positions and without spin–orbit coupling, the layer's gap is 6.01 eV, direct or nearly so. The crystal's gap in HSE06 is 5.92 eV."]}, "run_times": {"this_property": ["r²SCAN+rVV10 single point, 15 runs (32 atoms): from 7 s to 12 s (both of those: 48 k-points) on 16 vCPUs, summing to 2.3 min.", "r²SCAN+rVV10 relaxation in a fixed cell, 7 runs (32 atoms): from 12 s (48 k-points, 8 steps) to 24 s (12 k-points, cell with vacuum, 8 steps) on 16 vCPUs, summing to 2.2 min.", "r²SCAN+rVV10 single point with band energies, 2 runs (32 atoms, 9 k-points, cell with vacuum): 29 s (bands at 34 k-points) and 40 s (bands at 49 k-points) on 16 vCPUs (AMD EPYC).", "HSE06 single point with band energies (32 atoms, 9 k-points, bands at 2 k-points, cell with vacuum): 63 s on 32 vCPUs (AMD EPYC).", "HSE06 single point with band energies (32 atoms, 18 k-points, bands at 3 k-points): 17 s on 16 vCPUs (AMD EPYC).", "Together these used 2.2 vCPU-hours."]}}